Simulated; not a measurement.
{"material": "amorphous As₂₅Ge₂₄Te₅₁", "family": "infrared chalcogenide glasses", "design": {"base": "Te", "second": "As", "second_percent": 25, "third": "Ge", "third_percent": 24, "fourth": null, "fourth_percent": 0}, "nominal_atomic_percent": {"As": 25.0, "Ge": 24.0, "Te": 51.0}, "method": "One cell of this glass, which learned potentials quenched from the melt and DFT then relaxed. One cell's values scatter about the glass's. The melts were cooled under a load, which was chosen to bring six trial glasses near their measured densities. So fast a quench leaves more disorder than a real glass has, and the composition may really crystallise or unmix. VASP then calculated the cells in r²SCAN+rVV10 at one k-point, without spin. A learned potential proposes how the ions follow a strain or a field, and directions in which it slides are pinned. That can leave one cell's modulus a fifth too high. The moduli are Voigt's averages, an upper bound. Neighbours are counted within 0.4 Å of the sum of their covalent radii but not across four-membered rings, and their means are over the atoms. The mean bond length averages each kind of bond's median. The formation energy is from the elements' crystals and molecules, with no correction. The electrons' responses are plain r²SCAN's. The spectrum is of independent electrons on a finer mesh, with the empty bands raised by HSE06's shift. Tauc's line is fitted where α is 100,000 to 400,000 per cm. The index is at 1550 nm, from that spectrum alone. The index leaves out the defects' absorption, below the Tauc gap or under 0.25 eV in r²SCAN. A nearly gapless cell's index can be a fifth from the others'.", "check_against_measurements": {"summary": "Against measurements on chalcogenide films and glasses, this method's mean error, and its root-mean-square error in a change, were: density 3% low and 4% (32 cases, and 1 with no value); Young's modulus 14% low and 20% (32 cases); index 7% high and 11% (18 cases); dielectric constant κ 4% high and 24% (8 cases, and 2 with no value); Tauc gap 22% low and 29% (27 cases). Over amorphous materials of all sorts, they were 1% high and 2% for 50 bond lengths, and 1% high and 13% for 53 coordination numbers. Between like materials the Tauc gap did no better than predicting no change. There were too few cases to judge dielectric constant κ. No formation energy or thermal conductivity was compared.", "properties": {"density": {"bar": "met", "least_change_taken_as_resolved": "10%"}, "Young's modulus": {"bar": "missed, with an error in a change of 20%, against a bar of 13% and 44% for predicting no change", "least_change_taken_as_resolved": "22%"}, "refractive index": {"bar": "missed, with an error in a change of 11%, against a bar of 3.5% and 22% for predicting no change", "least_change_taken_as_resolved": "13%"}, "mean bond length": {"bar": "missed, with an error in a change of 2.7% among films, against a bar of 2% and 22% for predicting no change", "least_change_taken_as_resolved": "4%"}, "mean coordination number": {"bar": "missed, with an error in a change of 13% (15% among films), against a bar of 10% and 69% for predicting no change", "least_change_taken_as_resolved": "17%"}}, "failed": {"Tauc gap, between like materials": "an error in a change of 29%, against a bar of 9% and 24% for predicting no change"}}, "atoms_in_the_cell": {"As": 24, "Ge": 23, "Te": 49}, "density_g_per_cm3": 5.315, "youngs_modulus_gpa": 23.897, "mean_coordination": 2.75, "mean_bond_length_angstrom": 2.614, "formation_energy_ev_per_atom": 0.071, "bulk_modulus_gpa": 18.316, "shear_modulus_gpa": 9.316, "failures": [], "structure_from_the_learned_potential": {"cubic_cell_side_angstrom": 14.372, "positions_angstrom": {"As": [[1.654, 1.416, 12.759], [0.234, 2.265, 10.926], [11.1, 7.76, 0.136], [3.614, 10.175, 5.507], [0.609, 7.992, 0.955], [4.326, 4.794, 10.406], [10.661, 0.32, 6.252], [14.223, 5.656, 0.697], [9.966, 11.678, 8.201], [4.728, 3.402, 12.388], [10.505, 2.793, 3.385], [7.307, 7.221, 13.131], [7.918, 6.605, 2.934], [6.119, 8.5, 11.288], [12.112, 6.279, 1.852], [9.41, 2.41, 5.556], [6.692, 7.617, 9.108], [11.321, 3.73, 6.433], [13.747, 7.706, 3.108], [4.401, 6.215, 6.653], [5.711, 9.434, 1.806], [12.502, 2.254, 4.794], [8.815, 13.787, 7.585], [1.19, 4.483, 11.548]], "Ge": [[12.946, 14.062, 13.551], [1.491, 1.897, 8.813], [3.819, 1.222, 11.651], [1.901, 13.92, 5.538], [0.402, 13.125, 10.17], [4.253, 6.952, 11.674], [7.806, 12.898, 5.404], [13.556, 5.324, 12.755], [8.895, 2.677, 9.396], [5.073, 11.181, 11.557], [0.533, 5.458, 9.382], [4.377, 4.66, 4.723], [6.256, 4.221, 1.151], [7.027, 2.575, 12.278], [4.451, 12.837, 8.392], [3.958, 12.75, 1.631], [9.504, 0.632, 2.741], [7.531, 9.252, 0.188], [1.703, 2.399, 3.331], [8.586, 7.759, 6.223], [6.612, 5.247, 9.647], [11.087, 11.992, 10.468], [11.597, 9.729, 5.535]], "Te": [[6.542, 11.697, 9.341], [9.551, 0.051, 0.222], [6.982, 1.751, 0.374], [2.319, 7.534, 5.714], [14.195, 4.096, 3.985], [8.975, 10.137, 5.228], [1.038, 13.243, 13.043], [7.606, 0.687, 10.577], [12.24, 11.845, 6.911], [1.527, 4.104, 7.439], [12.291, 5.389, 9.404], [9.711, 10.1, 11.762], [2.563, 11.481, 9.539], [11.54, 12.404, 0.528], [10.664, 13.115, 4.028], [8.613, 4.583, 11.381], [2.452, 10.711, 3.129], [11.39, 2.113, 8.569], [11.743, 3.437, 12.981], [1.6, 7.826, 9.08], [4.923, 6.682, 14.172], [6.426, 11.914, 2.457], [6.075, 7.897, 5.483], [7.663, 11.439, 13.097], [11.548, 0.063, 11.349], [1.932, 8.07, 11.843], [6.83, 4.263, 3.834], [7.109, 0.683, 3.806], [12.242, 7.603, 6.784], [2.87, 5.776, 2.905], [10.05, 6.374, 4.586], [0.705, 0.038, 3.077], [12.49, 7.294, 11.407], [12.735, 10.091, 3.201], [9.302, 7.668, 8.697], [3.047, 3.452, 1.326], [8.83, 5.237, 0.909], [5.04, 13.688, 12.849], [4.949, 12.802, 5.811], [9.639, 9.292, 1.717], [7.349, 3.827, 7.577], [13.154, 1.979, 0.536], [3.586, 2.203, 5.195], [0.015, 0.254, 7.44], [1.226, 11.237, 5.81], [4.097, 1.16, 8.985], [3.744, 10.351, 0.311], [13.402, 10.829, 10.418], [13.186, 9.333, 13.957]]}}, "structure_relaxed_by_dft": {"cubic_cell_side_angstrom": 14.482, "positions_angstrom": {"As": [[1.655, 1.469, 12.952], [0.215, 2.31, 11.125], [11.204, 7.888, 0.233], [3.409, 10.222, 5.271], [0.653, 8.108, 1.018], [4.361, 4.879, 10.53], [10.724, 0.219, 6.194], [14.355, 5.768, 0.76], [9.993, 11.802, 8.253], [4.834, 3.537, 12.539], [10.455, 2.824, 3.379], [7.559, 7.132, 13.418], [7.863, 6.639, 3.069], [6.381, 8.398, 11.338], [12.249, 6.372, 1.922], [9.389, 2.284, 5.545], [6.72, 7.669, 9.076], [11.25, 3.665, 6.498], [13.898, 7.801, 3.187], [4.403, 6.37, 6.689], [5.827, 9.67, 1.823], [12.507, 2.335, 4.782], [8.812, 13.875, 7.52], [1.199, 4.491, 11.805]], "Ge": [[13.09, 14.112, 13.687], [1.426, 1.891, 8.953], [3.861, 1.349, 11.869], [1.776, 14.051, 5.647], [0.501, 13.197, 10.268], [4.381, 7.043, 11.802], [7.66, 12.944, 5.371], [13.629, 5.356, 12.958], [8.94, 2.649, 9.446], [5.511, 10.776, 11.543], [0.612, 5.47, 9.603], [4.344, 4.78, 4.762], [6.178, 4.196, 1.19], [7.104, 2.571, 12.379], [4.484, 12.897, 8.524], [4.447, 13.252, 1.003], [9.645, 0.594, 2.649], [7.67, 9.299, 0.238], [1.646, 2.467, 3.479], [8.628, 7.799, 6.269], [6.658, 5.301, 9.696], [11.252, 12.109, 10.486], [11.649, 9.738, 5.602]], "Te": [[6.597, 11.561, 9.246], [9.605, 14.383, 0.14], [6.966, 1.707, 0.383], [2.289, 7.684, 5.785], [14.234, 4.187, 4.137], [9.019, 10.219, 5.36], [1.142, 13.362, 13.198], [7.652, 0.67, 10.612], [12.317, 11.837, 7.007], [1.645, 4.119, 7.639], [12.484, 5.407, 9.546], [9.987, 10.152, 11.838], [2.395, 11.525, 9.166], [11.574, 12.395, 0.42], [10.869, 13.235, 3.97], [8.661, 4.598, 11.398], [2.321, 10.95, 2.978], [11.413, 2.086, 8.698], [11.76, 3.539, 13.417], [1.669, 7.861, 9.307], [5.085, 6.802, 14.307], [6.647, 12.189, 2.337], [6.084, 8.046, 5.519], [7.779, 11.385, 13.015], [11.85, 0.045, 11.374], [2.077, 8.211, 12.02], [6.8, 4.301, 3.906], [7.198, 0.626, 3.631], [12.234, 7.582, 6.836], [2.844, 5.848, 2.908], [10.087, 6.409, 4.602], [0.681, 0.099, 3.185], [12.618, 7.326, 11.55], [12.768, 10.135, 3.27], [9.358, 7.71, 8.757], [2.996, 3.462, 1.443], [8.758, 5.383, 0.935], [4.961, 13.63, 12.656], [4.91, 13.064, 5.945], [9.754, 9.423, 1.822], [7.389, 3.835, 7.658], [13.207, 1.895, 0.639], [3.629, 2.286, 5.257], [14.36, 0.277, 7.583], [1.018, 11.384, 5.554], [4.015, 1.154, 9.215], [3.942, 10.614, 0.289], [13.575, 10.91, 10.488], [13.318, 9.402, 14.131]]}}, "run_times": ["melt and quench on a learned NEP in LAMMPS, and an anneal on PET-MAD-S 1.6, 6 runs (96 to 104 atoms): 927 to 1,363 s each on 4 vCPUs (AMD EPYC, Intel Xeon).", "r²SCAN+rVV10 relaxation in VASP, 6 runs (96 to 104 atoms): 539 to 1,851 s each on 16 vCPUs (AMD EPYC).", "r²SCAN response to a field in VASP, 4 runs (96 to 104 atoms): 1,573 to 3,068 s each on 16 vCPUs (AMD EPYC, Intel Xeon).", "r²SCAN+rVV10 force constants in VASP, 4 runs (96 to 104 atoms): 568 to 845 s each on 16 vCPUs (AMD EPYC, Intel Xeon).", "r²SCAN+rVV10 elastic constants in VASP, 6 runs (96 to 104 atoms): 710 to 1,545 s each on 16 vCPUs (AMD EPYC, Intel Xeon).", "HSE06 levels in VASP, 4 runs (96 to 104 atoms): 160 to 294 s each on 16 vCPUs (AMD EPYC).", "r²SCAN optical spectrum in VASP, 4 runs (96 to 104 atoms): 364 to 485 s each on 16 vCPUs (AMD EPYC, Intel Xeon)."]}